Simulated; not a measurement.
{"what": "The passage of one Au atom through monolayer 1H-MoS₂ with one S vacancy in the upper face, at 6% biaxial tension.", "series": ["Metals through monolayer 1H-MoS₂ with one S vacancy in the upper face, at 6% biaxial tension (the metal changes)", "Au through monolayer 1H-MoS₂ with one S vacancy in the upper face, under biaxial tension (the strain changes)"], "method": "Plane-wave PAW DFT in our DFT code, with a smooth cutoff about 450 eV, Gaussian smearing of 0.01 eV, a dipole correction and a search for lower electronic states at each minimum and top. Structures, and every value that names no other method, are from r²SCAN+rVV10 on Γ alone, at its own lattice constant. The values of HSE06+rVV10, rev-vdW-DF2, RPBE are single points at those structures, and not their own minima or saddles. HSE06's rVV10 has our DFT code's own fitted damping. RPBE has no dispersion. Each value under energies includes the change that r²SCAN+rVV10 gave on a Γ-centred 3×3 k-mesh. The periodic cell is neutral, with one guest, and the sheet free-standing, with no substrate, metal film or field. Energies are static, with no zero-point or thermal terms, and with collinear spin and no spin–orbit coupling.", "search": "The learned potential PET-MAD-S 1.6 proposed the structures: it dropped the atom on up to ten spots of each face (or of one, where they're alike) and put it at 16 random places in the sheet, all within 2.5 Å of the defect's middle, and relaxed 14 ways through, of which 2 had their minima relaxed in DFT. The minima and tops given here were then relaxed in r²SCAN+rVV10, with every atom free and the cell fixed, the tops by a climbing elastic band. The atom was also dropped into the widest channel in r²SCAN+rVV10 itself. The path is the lowest over all those hops, which may be joined through copies by symmetry. Hops that looked far lower than the highest weren't climbed. No path was tried on which the atom stays behind in place of one of the sheet's, so a lower route may exist.", "lab_check": "The barriers are unchecked, as we found no measured one for a metal's passage through a known opening. Against related measurements, mostly on supported sheets or bulk crystals, r²SCAN+rVV10 missed two of our marks. Taking a top under the free atom's energy plus 0.3 eV as passable, it gave 4 of 5 reported outcomes (3 of them inferred with DFT's help), but not the only one that was blocked, Au at bilayer silica. For K on graphene it gave a binding 46% (0.46 eV) stronger, and a height just over 7% lower, than those on graphite, against marks of 25% and 7%. It met our marks on 6 bond lengths in graphene's holes (1.2% off on average; 4 are EXAFS fits of N-doped carbon powders) and on adatoms' sites and magnetism (5 of 6 right, but not Co's site).", "known_errors": "The search can miss a lower path or minimum. A second one, with other random starts and twice the effort, moved 5 of 58 random cases' barriers by over 0.1 eV: one down by 0.4 eV (53%), and four up by 8 to 14%. Another learned potential led DFT to a barrier over 0.1 eV lower in 2 of 27 (by 4 to 5%), and to such a deeper minimum in 1 of 28 (by 7% of its binding). Cells about twice as large moved 10 barriers by 0.05 eV on average (1.5% of their mean, but 45% of the smallest), and their binding energies by up to 7%, though the cases that depend most on the k-mesh weren't among them. In 4 cases VASP, on the same structures, differed by up to 0.02 eV in the barrier (at most 8%) and up to 0.13 eV in the binding energy (29% of that one).", "definitions": "A minimum counts if the guest has pulled none of the sheet's atoms from its place and lies within 3.3 Å of the defect's axis, or else only where no other was found. A landing is the lowest such one that an atom dropped from that side relaxed into, which can lie within the sheet, or at which the proposed paths stopped at over 2.1 Å from the middle on that side, if the way from there has the same top. A barrier is the path's top over that landing, so it leaves out the energy to get away again afterwards. The binding energy is the free atom's and the empty sheet's, less that of the deepest minimum that counts, which needn't lie on the path. A height is over the sheet's middle plane, as that lies about the atom. The solid metal is fcc Au.", "empty_sheet": {"cell": "Mo27S53", "unstrained_lattice_constant_A": 3.172, "faces_are_alike": false, "widest_straight_channel_radius_to_the_nuclei_A": 1.95, "cell_moment_muB": {"r²SCAN+rVV10": 2.0, "HSE06+rVV10": 2.0, "rev-vdW-DF2": 2.0, "RPBE": 2.0}, "highest_filled_and_lowest_empty_level_from_the_upper_vacuum_eV": {"r²SCAN+rVV10": [-5.76, -5.29], "HSE06+rVV10": [-6.08, -5.24]}, "about": "This is the lowest form that was found from starts near the plain cut. One whose atoms have hopped to other sites could be lower.", "largest_move_as_the_opening_relaxed_A": 0.72}, "free_atom_moment_muB": {"r²SCAN+rVV10": 1.0, "HSE06+rVV10": 1.0, "rev-vdW-DF2": 1.0, "RPBE": 1.0}, "outcome": "On the way from below the atom meets a trap, out of which it has to climb about 2.5 eV in r²SCAN+rVV10, more than the barrier from that side. The highest hop stays outside the sheet, on one face, so the crossing itself is easier than the barrier. In r²SCAN+rVV10 the cell's moment is 1 μB at the upper landing and 3 at the top, so the barrier assumes that the spin changes freely on the way. In r²SCAN+rVV10 the opening holds the atom 2.8 eV more tightly than the perfect sheet does, so getting away costs more than passing.", "energies": {"barrier_from_above_eV": {"r²SCAN+rVV10": 2.58, "HSE06+rVV10": 2.32, "rev-vdW-DF2": 2.73, "RPBE": 2.53}, "barrier_from_below_eV": {"r²SCAN+rVV10": 0.47, "HSE06+rVV10": 0.33, "rev-vdW-DF2": 0.61, "RPBE": 0.76}, "binding_energy_eV": {"r²SCAN+rVV10": 3.92, "HSE06+rVV10": 3.57, "rev-vdW-DF2": 3.88, "RPBE": 2.91}, "top_over_the_free_atom_eV": {"r²SCAN+rVV10": -1.33, "HSE06+rVV10": -1.25, "rev-vdW-DF2": -1.15, "RPBE": -0.39}, "deepest_minimum_over_the_solid_metal_eV": {"r²SCAN+rVV10": -0.1}, "top_over_the_solid_metal_eV": {"r²SCAN+rVV10": 2.48}, "deepest_minimum_over_an_adatom_on_the_perfect_sheet_eV": {"r²SCAN+rVV10": -2.81, "HSE06+rVV10": -2.47, "rev-vdW-DF2": -2.97, "RPBE": -2.61}, "top_over_an_adatom_on_the_perfect_sheet_eV": {"r²SCAN+rVV10": -0.23, "HSE06+rVV10": -0.15, "rev-vdW-DF2": -0.23, "RPBE": -0.08}}, "agreement": {"barrier_from_above": "The 4 functionals span 0.41 eV (16% of r²SCAN+rVV10's value), and agree on the sign.", "binding_energy": "The 4 functionals span 1.01 eV (26% of r²SCAN+rVV10's value), and agree on the sign.", "top_over_the_free_atom": "The 4 functionals span 0.94 eV (71% of r²SCAN+rVV10's value), and agree on the sign."}, "rates": {"about": "log₁₀ of the passages a second of an atom at the upper landing, by Arrhenius's law with an assumed, and not calculated, attempt frequency of 10¹³ per second. It leaves out getting away on the far side, and the atom's leaving by easier ways.", "at_100_C": {"r²SCAN+rVV10": -21.8, "HSE06+rVV10": -18.3, "rev-vdW-DF2": -23.9, "RPBE": -21.2, "spread_in_decades": 5.5}, "at_400_C": {"r²SCAN+rVV10": -6.3, "HSE06+rVV10": -4.4, "rev-vdW-DF2": -7.4, "RPBE": -5.9, "spread_in_decades": 3.1}}, "landing_from_above": {"height_A": 1.71, "nearest_neighbours_A": {"Mo": [2.72, 2.75, 2.75]}, "guest_hirshfeld_moment_muB": 0.07, "guest_bader_charge_e": -0.28, "largest_move_of_a_sheet_atom_A": 0.54, "cell_moment_muB": {"r²SCAN+rVV10": 1.0, "HSE06+rVV10": 1.0, "rev-vdW-DF2": 1.0, "RPBE": 1.0}, "highest_filled_and_lowest_empty_level_from_the_upper_vacuum_eV": {"r²SCAN+rVV10": [-5.59, -5.25], "HSE06+rVV10": [-6.0, -5.17]}}, "landing_from_below": {"height_A": -3.63, "nearest_neighbours_A": {"S": [2.25]}, "guest_hirshfeld_moment_muB": 0.03, "guest_bader_charge_e": 0.06, "largest_move_of_a_sheet_atom_A": 0.35, "cell_moment_muB": {"r²SCAN+rVV10": 1.0, "HSE06+rVV10": 1.0, "rev-vdW-DF2": 1.0, "RPBE": 1.0}, "highest_filled_and_lowest_empty_level_from_the_upper_vacuum_eV": {"r²SCAN+rVV10": [-5.84, -5.3], "HSE06+rVV10": [-6.16, -5.24]}}, "top_of_the_path": {"height_A": -2.91, "nearest_neighbours_A": {"S": [2.38], "Mo": [2.83]}, "guest_hirshfeld_moment_muB": 0.31, "guest_bader_charge_e": 0.1, "largest_move_of_a_sheet_atom_A": 0.12, "cell_moment_muB": {"r²SCAN+rVV10": 3.0, "HSE06+rVV10": 3.0, "rev-vdW-DF2": 3.0, "RPBE": 3.0}, "highest_filled_and_lowest_empty_level_from_the_upper_vacuum_eV": {"r²SCAN+rVV10": [-5.72, -5.34], "HSE06+rVV10": [-5.91, -5.32]}, "energy_of_bending_the_sheet_alone_eV": 0.09}, "path": {"about": "From above to below, in r²SCAN+rVV10, without the finer mesh. Energies count from the landing from above, and the images' include the smearing's entropy.", "steps": [{"minimum_eV": 0.0, "height_A": 1.71, "nearest_neighbours_A": {"Mo": [2.72, 2.75, 2.75]}}, {"hop": "climbed", "top_eV": 2.48, "images_height_A": [1.71, 1.32, 0.71, -0.27, -0.98, -0.95, -0.97, -1.41, -1.82], "images_eV": [0.0, 2.26, 2.21, 2.53, 2.52, 2.22, 2.25, 2.27, 0.0], "images_cell_moment_muB": [1.0, 1.0, 1.0, 1.0, 1.0, 1.0, 1.0, 1.0, 1.0]}, {"minimum_eV": 0.0, "height_A": -1.82, "nearest_neighbours_A": {"Mo": [2.72, 2.75, 2.75]}}, {"hop": "climbed", "top_eV": 2.57, "images_height_A": [-1.82, -2.2, -2.5, -2.91, -3.35, -3.63], "images_eV": [0.0, 0.85, 2.13, 2.57, 2.3, 2.13], "images_cell_moment_muB": [1.0, 1.0, 1.0, 3.0, 1.0, 1.0]}, {"minimum_eV": 2.13, "height_A": -3.63, "nearest_neighbours_A": {"S": [2.25]}}], "crosses_this_far_from_the_axis_A": 1.5, "higher_paths_tops_eV": [3.07]}, "structures": {"about": "Cartesian positions in Å, from r²SCAN+rVV10, of the guest and of 24 of the sheet's atoms about its way.", "cell": [[15.132, 8.737, 0.0], [-15.132, 8.737, 0.0], [0.0, 0.0, 17.0]], "empty": ["Mo 3.39 -1.95 -0.01", "Mo 1.92 1.11 -0.10", "S 3.41 0.02 1.49", "S 3.48 -0.01 -1.54", "S -5.07 2.92 1.49", "S -5.08 2.93 -1.50", "Mo -1.92 1.11 -0.10", "S 0.00 0.00 -0.84", "Mo -3.39 3.94 0.00", "S -1.72 2.94 1.49", "S -1.73 3.02 -1.54", "Mo 0.00 3.91 -0.01", "S 1.72 2.94 1.49", "S 1.73 3.02 -1.54", "Mo 3.39 3.94 0.00", "Mo -3.39 -1.95 -0.01", "S -1.69 -2.96 1.49", "S -1.75 -3.01 -1.54", "Mo 0.00 -2.22 -0.10", "S 1.69 -2.96 1.49", "S 1.75 -3.01 -1.54", "Mo -5.11 0.97 -0.01", "S -3.41 0.02 1.48", "S -3.48 -0.01 -1.54"], "landing_from_above": ["Au 0.00 0.02 1.81", "Mo 3.36 -1.94 0.00", "Mo 1.79 1.01 -0.02", "S 3.40 0.00 1.49", "S 3.40 0.00 -1.52", "S -5.06 2.91 1.50", "S -5.06 2.92 -1.50", "Mo -1.79 1.01 -0.02", "S 0.00 0.01 -1.38", "Mo -3.38 3.90 0.01", "S -1.70 2.92 1.49", "S -1.69 2.94 -1.51", "Mo 0.00 3.90 0.01", "S 1.70 2.91 1.49", "S 1.69 2.94 -1.51", "Mo 3.38 3.90 0.01", "Mo -3.36 -1.94 0.00", "S -1.69 -2.92 1.50", "S -1.67 -2.93 -1.51", "Mo 0.00 -2.02 0.01", "S 1.69 -2.92 1.50", "S 1.67 -2.93 -1.51", "Mo -5.08 0.96 0.00", "S -3.40 0.00 1.49", "S -3.40 0.00 -1.52"], "landing_from_below": ["Au -0.03 0.03 -3.43", "Mo 3.38 -1.95 0.00", "Mo 1.82 1.07 -0.06", "S 3.38 0.01 1.49", "S 3.42 -0.02 -1.52", "S -5.05 2.91 1.50", "S -5.05 2.92 -1.49", "Mo -1.81 1.04 -0.03", "S 0.00 0.00 -1.19", "Mo -3.37 3.91 0.00", "S -1.68 2.92 1.50", "S -1.70 2.95 -1.52", "Mo 0.00 3.89 0.00", "S 1.68 2.94 1.50", "S 1.70 2.97 -1.54", "Mo 3.37 3.92 0.00", "Mo -3.37 -1.94 0.00", "S -1.70 -2.93 1.49", "S -1.72 -2.96 -1.54", "Mo -0.02 -2.11 -0.06", "S 1.68 -2.93 1.49", "S 1.72 -2.95 -1.52", "Mo -5.07 0.96 0.00", "S -3.37 -0.01 1.50", "S -3.41 0.00 -1.52"], "top_of_the_path": ["Au -1.01 0.60 -2.85", "Mo 3.39 -1.96 0.02", "Mo 1.96 1.11 -0.06", "S 3.44 0.01 1.52", "S 3.49 -0.03 -1.53", "S -5.07 2.93 1.48", "S -5.10 2.94 -1.51", "Mo -1.92 1.11 -0.22", "S 0.08 -0.05 -0.84", "Mo -3.41 3.96 -0.02", "S -1.72 2.91 1.42", "S -1.74 3.10 -1.58", "Mo 0.01 3.92 -0.02", "S 1.71 2.96 1.50", "S 1.73 3.00 -1.54", "Mo 3.39 3.94 0.00", "Mo -3.39 -1.97 -0.02", "S -1.71 -2.96 1.50", "S -1.73 -3.00 -1.54", "Mo 0.02 -2.25 -0.06", "S 1.71 -2.98 1.51", "S 1.77 -3.01 -1.53", "Mo -5.13 0.98 -0.02", "S -3.38 0.04 1.42", "S -3.55 -0.04 -1.58"]}, "run_times": ["relaxation with r²SCAN+rVV10 in our DFT code (3 atoms): 6 s on 8 vCPUs (AMD EPYC).", "starting structures, relaxed by the learned potential PET-MAD-S 1.6 (80 atoms): 43 s on 4 vCPUs (AMD EPYC).", "r²SCAN+rVV10 relaxations in our DFT code, with searches for lower electronic states, 26 runs (80 to 81 atoms): 244 to 1,581 s each on 16 vCPUs (AMD EPYC, Intel Xeon).", "a search for resting places and paths, by the learned potential PET-MAD-S 1.6 (81 atoms): 2,955 s on 8 vCPUs (AMD EPYC).", "r²SCAN+rVV10 climbing elastic band in our DFT code, with a search for lower electronic states at its top, 4 runs (81 atoms): 2,069 to 4,547 s each on 16 vCPUs (AMD EPYC, Intel Xeon).", "single points in our DFT code, with searches for lower electronic states, by r²SCAN+rVV10, rev-vdW-DF2, RPBE, 5 runs (1 to 81 atoms): 32 to 2,101 s each on 16 vCPUs (AMD EPYC, Intel Xeon).", "HSE06+rVV10 single point in our DFT code, started from r²SCAN+rVV10's, with searches for lower electronic states, 3 runs (81 atoms): 46 to 58 s each on one H100.", "single points in our DFT code, with searches for lower electronic states, by r²SCAN+rVV10 (80 atoms): 116 s on 16 vCPUs (AMD EPYC).", "HSE06+rVV10 single point in our DFT code, started from r²SCAN+rVV10's, with searches for lower electronic states, 2 runs (1 to 80 atoms): 14 to 38 s each on one H200.", "r²SCAN+rVV10 relaxation of the solid metal in our DFT code (1 atoms): 7 s on 8 vCPUs (AMD EPYC)."]}